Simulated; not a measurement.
{"formula": "BaRh2(P2O7)2", "space_group": "P-1", "property": "band gap under pressure", "method": {"name": "r²SCAN, from cells of slightly less and more volume with the shape and atoms relaxed, at 0 K", "program": "dft", "known_error": "In our tests of r²SCAN on nine mostly stiff crystals without moments, the gap's dE/d ln V was on average 1.0 eV from the measured one and its dE/dP 7 meV per GPa, though a soft crystal's error per GPa can be many times that."}, "notes": ["The remaining notes are on the crystal's structure and ground state.", "In our tests on compounds of Rh, Ir, Pd, Pt or Au with oxygen or a halogen, the gap in r²SCAN was typically 30 to 50% narrower than HSE06's, which may itself be too wide."], "values": {"gap_slope_with_pressure_meV_per_GPa": 41.7, "gap_slope_with_log_volume_eV": -2.59, "least_direct_gap_slope_with_log_volume_eV": -2.89, "hydrostatic_bulk_modulus_GPa": 62.1}, "structure": {"cell": {"a": 6.181, "b": 6.226, "c": 7.775, "alpha": 97.14, "beta": 101.07, "gamma": 105.72}, "sites": [["Ba", "1a", 0, 0, 0], ["Rh", "2i", 0.3714, 0.6926, 0.2244], ["P", "2i", 0.18, 0.4563, 0.8012], ["P", "2i", 0.4788, 0.2486, 0.3346], ["O", "2i", 0.0658, 0.6966, 0.28], ["O", "2i", 0.2029, 0.6387, 0.9602], ["O", "2i", 0.264, 0.5918, 0.6518], ["O", "2i", 0.3076, 0.3603, 0.2383], ["O", "2i", 0.3262, 0.2988, 0.8442], ["O", "2i", 0.4329, 0.026, 0.2063], ["O", "2i", 0.454, 0.224, 0.5195]], "relaxed_in": "r²SCAN", "starting_structure": "a guess, made by putting other elements into another crystal's structure, and relaxing or resizing it with learned potentials"}, "ground_state": {"method": "r²SCAN", "program": "dft", "energy_above_hull_meV_per_atom": 0, "band_gap_eV": 2.12, "magnetic_order": "none"}, "notes_on_the_results": {"notes": ["With 2% less and more volume (steps of 0.02 in ln V), and the shape and atoms relaxed, the pressure changes by +1.28 and −1.21 GPa, which is a bulk modulus of 62.1 GPa. Each 1% of volume changes a by 0.26%, b by 0.24% and c by 0.49%, and the angles too.", "The r²SCAN gap changes by +51 meV when squeezed and by −53 meV when stretched, so dE/d ln V is −2.59 eV and dE/dP is 41.7 meV per GPa.", "The least direct gap changes by +57 meV when squeezed and by −59 meV when stretched, so its dE/d ln V is −2.89 eV and its dE/dP is 46.6 meV per GPa."]}, "run_times": {"this_property": ["r²SCAN relaxation in a fixed cell, 9 runs (21 atoms, 144 k-points): from 21 s (2 steps) to 75 s (6 steps) on 16 vCPUs (AMD EPYC), summing to 6.4 min.", "r²SCAN single point with band energies, 3 runs (21 atoms, 45 k-points): from 13 s (bands at 67 k-points) to 16 s (bands at 97 k-points) on 16 vCPUs (AMD EPYC), summing to 42 s.", "Together these used 1.9 vCPU-hours."]}}